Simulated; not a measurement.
{"formula": "Bi2Te3", "space_group": "R3m", "property": "Bader charges", "method": {"name": "r²SCAN+rVV10, with Bader's analysis of the density", "program": "our DFT code", "known_error": "In our tests on over 100 crystals, our DFT code's and VASP's mean charges of an element differed by 0.01 e in the median, and by about 0.3 e at most, in perchlorates, where our DFT code's match a calculation with all the electrons."}, "notes": ["Sites are numbered by element in the order of the structure's list, and are given only where an element's atoms differ by 0.05 e or more.", "A Bader charge is not an oxidation state: in a salt it's usually smaller, and in an alloy it also counts how the atoms share the space.", "Our own script averages the atoms' charges, and gives any maximum of the density on a bond between two like atoms of a non-metal or metalloid to those atoms.", "The values leave out spin–orbit coupling.", "The remaining notes are on the crystal's structure and ground state.", "The ground state's two gaps alone don't show whether spin–orbit coupling has inverted the bands.", "Without spin–orbit coupling, the gap in r²SCAN+rVV10 of a compound of Pb, Bi or Po can be far wider than the real one, as it is in PbTe and Bi₂Te₃.", "With spin–orbit coupling a gap in r²SCAN+rVV10 is usually too narrow, unless the bands are inverted, so it needn't be nearer the real one than the gap without."], "structure": {"cell": {"a": 4.371, "c": 32.132}, "sites": [["Bi", "3a", 0, 0, 0], ["Bi", "3a", 0, 0, 0.13], ["Te", "3a", 0, 0, 0.2799], ["Te", "3a", 0, 0, 0.5169], ["Te", "3a", 0, 0, 0.7318]], "relaxed_in": "r²SCAN+rVV10", "starting_structure": "a calculated one from the Alexandria database"}, "values": {"mean_charges_e": {"Bi": 0.78, "Te": -0.52}, "charges_of_unlike_sites_e": {"Te1": -0.44, "Te2": -0.44, "Te3": -0.68}, "mean_basin_volumes_Å3": {"Bi": 27.1, "Te": 41.0}}, "ground_state": {"method": "r²SCAN+rVV10", "program": "our DFT code", "energy_above_hull_meV_per_atom": 10, "magnetic_order": "none"}, "notes_on_the_results": {"notes": ["The remaining notes are on the crystal's structure and ground state.", "The crystal lies 10 meV per atom above another structure of this formula, a measured one (COD 9012064) in space group R-3m."]}, "run_times": {"this_property": ["Our DFT code, r²SCAN+rVV10 single point with Bader charges (5 atoms, 338 k-points): 18 s on 4 vCPUs (AMD EPYC)."]}}